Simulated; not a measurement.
{"formula": "La2Bi2Ti3O12", "space_group": "Fmm2", "property": "shifts of the vibrations at Γ with pressure", "method": {"name": "harmonic modes at Γ, from force constants by perturbation theory in r²SCAN, in cells with 2% less and more volume, with the shape and atoms relaxed", "program": "The DFT code, with our own scripts for the modes and their slopes", "known_error": "In our tests on 14 insulators without moments, half of 62 measured slopes, all under 10 cm⁻¹ per GPa, were met within 0.4, and nine in ten within 1.1."}, "notes": ["A Grüneisen parameter is −d ln ν/d ln V, and a slope is that times the frequency over the bulk modulus, both at zero pressure and 0 K.", "Under 50 cm⁻¹ neither a Grüneisen parameter nor a slope counts as a value, since a small error in the forces can change them much.", "In our tests, two codes' Grüneisen parameters differed by up to 0.15 for lines above 170 cm⁻¹, and mostly by up to 0.4 for those from 90 to 150, and none under 90 was compared. For a line near 90 cm⁻¹ that pressure softens fast, they were −5.9 and −4.4.", "Polar modes are taken at their transverse frequencies.", "Wavevectors q are in the reciprocal axes of the conventional cell.", "The vibrations are calculated without spin–orbit coupling, which can shift them with such heavy atoms."], "caution": "Some of these results are doubtful; see the notes after them.", "values": {"highest_mode_slope_cm-1_per_GPa": 5.6, "highest_mode_gruneisen_parameter": 0.65, "least_gruneisen_parameter_of_modes_from_50_cm-1": null, "modes": [{"frequency_cm-1": 22, "symmetry": "B1", "allowed_in": "Raman and infrared", "gruneisen_parameter": null, "slope_cm-1_per_GPa": null, "kinetic_energy_and_motion": "Bi 55%, La 22%"}, {"frequency_cm-1": 46, "symmetry": "A1", "allowed_in": "Raman and infrared", "gruneisen_parameter": null, "slope_cm-1_per_GPa": null, "kinetic_energy_and_motion": "Bi 51%, La 34%"}, {"frequency_cm-1": 53, "symmetry": "B2", "allowed_in": "Raman and infrared", "gruneisen_parameter": 3.7, "slope_cm-1_per_GPa": 2.0, "kinetic_energy_and_motion": "Bi 57%, La 18%, O 17%"}, {"frequency_cm-1": 60, "symmetry": "A2", "allowed_in": "Raman", "gruneisen_parameter": 2.1, "slope_cm-1_per_GPa": 1.3, "kinetic_energy_and_motion": "La 73%"}, {"frequency_cm-1": 64, "symmetry": "B2", "allowed_in": "Raman and infrared", "gruneisen_parameter": 0.3, "slope_cm-1_per_GPa": 0.2, "kinetic_energy_and_motion": "La 63%, Bi 20%"}, {"frequency_cm-1": 71, "symmetry": "B2", "allowed_in": "Raman and infrared", "gruneisen_parameter": 0.3, "slope_cm-1_per_GPa": 0.2, "kinetic_energy_and_motion": "Bi 72%, La 18%"}, {"frequency_cm-1": 73, "symmetry": "B1", "allowed_in": "Raman and infrared", "gruneisen_parameter": 6.9, "slope_cm-1_per_GPa": 5.2, "kinetic_energy_and_motion": "O 70%, La 28%"}, {"frequency_cm-1": 75, "symmetry": "A1", "allowed_in": "Raman and infrared", "gruneisen_parameter": 5.9, "slope_cm-1_per_GPa": 4.5, "kinetic_energy_and_motion": "O 75%, La 20%"}, {"frequency_cm-1": 81, "symmetry": "A2", "allowed_in": "Raman", "gruneisen_parameter": -3.0, "slope_cm-1_per_GPa": -2.5, "kinetic_energy_and_motion": "Bi 96%"}, {"frequency_cm-1": 109, "symmetry": "A1", "allowed_in": "Raman and infrared", "gruneisen_parameter": 1.0, "slope_cm-1_per_GPa": 1.1, "kinetic_energy_and_motion": "La 51%, O 24%, Ti 20%"}, {"frequency_cm-1": 130, "symmetry": "B1", "allowed_in": "Raman and infrared", "gruneisen_parameter": 0.4, "slope_cm-1_per_GPa": 0.5, "kinetic_energy_and_motion": "O 47%, Ti 44%"}, {"frequency_cm-1": 141, "symmetry": "A2", "allowed_in": "Raman", "gruneisen_parameter": 1.5, "slope_cm-1_per_GPa": 2.2, "kinetic_energy_and_motion": "Ti 43%, O 33%, La 22%"}, {"frequency_cm-1": 145, "symmetry": "A1", "allowed_in": "Raman and infrared", "gruneisen_parameter": -0.1, "slope_cm-1_per_GPa": -0.2, "kinetic_energy_and_motion": "Ti 54%, O 32%"}, {"frequency_cm-1": 148, "symmetry": "B2", "allowed_in": "Raman and infrared", "gruneisen_parameter": 0.8, "slope_cm-1_per_GPa": 1.3, "kinetic_energy_and_motion": "Ti 48%, O 34%, La 18%"}, {"frequency_cm-1": 161, "symmetry": "A1", "allowed_in": "Raman and infrared", "gruneisen_parameter": 1.0, "slope_cm-1_per_GPa": 1.6, "kinetic_energy_and_motion": "Bi 83%"}, {"frequency_cm-1": 177, "symmetry": "B2", "allowed_in": "Raman and infrared", "gruneisen_parameter": 1.4, "slope_cm-1_per_GPa": 2.5, "kinetic_energy_and_motion": "La 43%, O 31%, Ti 24%"}, {"frequency_cm-1": 183, "symmetry": "B1", "allowed_in": "Raman and infrared", "gruneisen_parameter": 1.28, "slope_cm-1_per_GPa": 2.4, "kinetic_energy_and_motion": "Ti 68%, O 24%"}, {"frequency_cm-1": 185, "symmetry": "A1", "allowed_in": "Raman and infrared", "gruneisen_parameter": 1.12, "slope_cm-1_per_GPa": 2.1, "kinetic_energy_and_motion": "Ti 63%, O 25%"}, {"frequency_cm-1": 205, "symmetry": "B1", "allowed_in": "Raman and infrared", "gruneisen_parameter": -0.46, "slope_cm-1_per_GPa": -1.0, "kinetic_energy_and_motion": "O 92%"}, {"frequency_cm-1": 210, "symmetry": "B2", "allowed_in": "Raman and infrared", "gruneisen_parameter": 1.09, "slope_cm-1_per_GPa": 2.4, "kinetic_energy_and_motion": "Ti 49%, O 41%"}, {"frequency_cm-1": 216, "symmetry": "A1", "allowed_in": "Raman and infrared", "gruneisen_parameter": 0.75, "slope_cm-1_per_GPa": 1.7, "kinetic_energy_and_motion": "O 61%, Ti 18%"}, {"frequency_cm-1": 217, "symmetry": "A2", "allowed_in": "Raman", "gruneisen_parameter": -0.38, "slope_cm-1_per_GPa": -0.8, "kinetic_energy_and_motion": "O 99%"}, {"frequency_cm-1": 222, "symmetry": "B1", "allowed_in": "Raman and infrared", "gruneisen_parameter": 2.53, "slope_cm-1_per_GPa": 5.8, "kinetic_energy_and_motion": "O 53%, Ti 45%"}, {"frequency_cm-1": 224, "symmetry": "A1", "allowed_in": "Raman and infrared", "gruneisen_parameter": 2.03, "slope_cm-1_per_GPa": 4.7, "kinetic_energy_and_motion": "O 48%, Ti 42%"}, {"frequency_cm-1": 228, "symmetry": "A2", "allowed_in": "Raman", "gruneisen_parameter": 0.27, "slope_cm-1_per_GPa": 0.6, "kinetic_energy_and_motion": "O 93%"}, {"frequency_cm-1": 236, "symmetry": "A1", "allowed_in": "Raman and infrared", "gruneisen_parameter": -1.88, "slope_cm-1_per_GPa": -4.6, "kinetic_energy_and_motion": "O 65%, Ti 23%"}, {"frequency_cm-1": 248, "symmetry": "A2", "allowed_in": "Raman", "gruneisen_parameter": 2.78, "slope_cm-1_per_GPa": 7.1, "kinetic_energy_and_motion": "O 64%, Ti 36%; stretches Ti–O"}, {"frequency_cm-1": 250, "symmetry": "B2", "allowed_in": "Raman and infrared", "gruneisen_parameter": 2.28, "slope_cm-1_per_GPa": 5.9, "kinetic_energy_and_motion": "O 74%, Ti 26%; stretches Ti–O"}, {"frequency_cm-1": 260, "symmetry": "B2", "allowed_in": "Raman and infrared", "gruneisen_parameter": -1.18, "slope_cm-1_per_GPa": -3.2, "kinetic_energy_and_motion": "O 80%, Ti 19%"}, {"frequency_cm-1": 269, "symmetry": "B1", "allowed_in": "Raman and infrared", "gruneisen_parameter": 1.56, "slope_cm-1_per_GPa": 4.3, "kinetic_energy_and_motion": "O 92%"}, {"frequency_cm-1": 273, "symmetry": "A1", "allowed_in": "Raman and infrared", "gruneisen_parameter": 0.93, "slope_cm-1_per_GPa": 2.6, "kinetic_energy_and_motion": "O 88%"}, {"frequency_cm-1": 276, "symmetry": "B1", "allowed_in": "Raman and infrared", "gruneisen_parameter": 3.31, "slope_cm-1_per_GPa": 9.4, "kinetic_energy_and_motion": "O 93%"}, {"frequency_cm-1": 301, "symmetry": "A2", "allowed_in": "Raman", "gruneisen_parameter": 0.61, "slope_cm-1_per_GPa": 1.9, "kinetic_energy_and_motion": "O 99%"}, {"frequency_cm-1": 301, "symmetry": "B1", "allowed_in": "Raman and infrared", "gruneisen_parameter": 0.35, "slope_cm-1_per_GPa": 1.1, "kinetic_energy_and_motion": "O 100%"}, {"frequency_cm-1": 303, "symmetry": "B2", "allowed_in": "Raman and infrared", "gruneisen_parameter": 0.45, "slope_cm-1_per_GPa": 1.4, "kinetic_energy_and_motion": "O 98%"}, {"frequency_cm-1": 307, "symmetry": "A2", "allowed_in": "Raman", "gruneisen_parameter": 0.29, "slope_cm-1_per_GPa": 0.9, "kinetic_energy_and_motion": "O 100%"}, {"frequency_cm-1": 339, "symmetry": "A1", "allowed_in": "Raman and infrared", "gruneisen_parameter": 0.34, "slope_cm-1_per_GPa": 1.2, "kinetic_energy_and_motion": "O 94%"}, {"frequency_cm-1": 370, "symmetry": "B2", "allowed_in": "Raman and infrared", "gruneisen_parameter": 0.35, "slope_cm-1_per_GPa": 1.3, "kinetic_energy_and_motion": "O 64%, Ti 36%"}, {"frequency_cm-1": 454, "symmetry": "B2", "allowed_in": "Raman and infrared", "gruneisen_parameter": 1.03, "slope_cm-1_per_GPa": 4.8, "kinetic_energy_and_motion": "O 87%"}, {"frequency_cm-1": 463, "symmetry": "B1", "allowed_in": "Raman and infrared", "gruneisen_parameter": null, "slope_cm-1_per_GPa": null, "kinetic_energy_and_motion": "O 99%"}, {"frequency_cm-1": 473, "symmetry": "A2", "allowed_in": "Raman", "gruneisen_parameter": 1.3, "slope_cm-1_per_GPa": 6.3, "kinetic_energy_and_motion": "O 100%"}, {"frequency_cm-1": 476, "symmetry": "B2", "allowed_in": "Raman and infrared", "gruneisen_parameter": 0.42, "slope_cm-1_per_GPa": 2.0, "kinetic_energy_and_motion": "O 86%"}, {"frequency_cm-1": 506, "symmetry": "A1", "allowed_in": "Raman and infrared", "gruneisen_parameter": 0.47, "slope_cm-1_per_GPa": 2.4, "kinetic_energy_and_motion": "O 87%"}, {"frequency_cm-1": 542, "symmetry": "B1", "allowed_in": "Raman and infrared", "gruneisen_parameter": 1.64, "slope_cm-1_per_GPa": 9.1, "kinetic_energy_and_motion": "O 99%; stretches Ti–O"}, {"frequency_cm-1": 545, "symmetry": "B2", "allowed_in": "Raman and infrared", "gruneisen_parameter": 1.33, "slope_cm-1_per_GPa": 7.4, "kinetic_energy_and_motion": "O 98%; stretches Ti–O"}, {"frequency_cm-1": 545, "symmetry": "A2", "allowed_in": "Raman", "gruneisen_parameter": 1.58, "slope_cm-1_per_GPa": 8.8, "kinetic_energy_and_motion": "O 99%; stretches Ti–O"}, {"frequency_cm-1": 545, "symmetry": "A1", "allowed_in": "Raman and infrared", "gruneisen_parameter": 1.44, "slope_cm-1_per_GPa": 8.1, "kinetic_energy_and_motion": "O 99%; stretches Ti–O"}, {"frequency_cm-1": 554, "symmetry": "B2", "allowed_in": "Raman and infrared", "gruneisen_parameter": 0.4, "slope_cm-1_per_GPa": 2.3, "kinetic_energy_and_motion": "O 95%; stretches Ti–O"}, {"frequency_cm-1": 601, "symmetry": "B1", "allowed_in": "Raman and infrared", "gruneisen_parameter": 1.56, "slope_cm-1_per_GPa": 9.6, "kinetic_energy_and_motion": "O 99%; stretches Ti–O"}, {"frequency_cm-1": 603, "symmetry": "A1", "allowed_in": "Raman and infrared", "gruneisen_parameter": 1.45, "slope_cm-1_per_GPa": 9.0, "kinetic_energy_and_motion": "O 99%; stretches Ti–O"}, {"frequency_cm-1": 637, "symmetry": "B2", "allowed_in": "Raman and infrared", "gruneisen_parameter": 0.27, "slope_cm-1_per_GPa": 1.8, "kinetic_energy_and_motion": "O 86%; stretches Ti–O"}, {"frequency_cm-1": 666, "symmetry": "A1", "allowed_in": "Raman and infrared", "gruneisen_parameter": 0.5, "slope_cm-1_per_GPa": 3.4, "kinetic_energy_and_motion": "O 98%; stretches Ti–O"}, {"frequency_cm-1": 801, "symmetry": "B2", "allowed_in": "Raman and infrared", "gruneisen_parameter": 0.76, "slope_cm-1_per_GPa": 6.2, "kinetic_energy_and_motion": "O 76%, Ti 24%; stretches Ti–O"}, {"frequency_cm-1": 843, "symmetry": "A1", "allowed_in": "Raman and infrared", "gruneisen_parameter": 0.65, "slope_cm-1_per_GPa": 5.6, "kinetic_energy_and_motion": "O 74%, Ti 26%; stretches Ti–O"}], "bulk_modulus_GPa": 97, "percent_change_of_axes_for_1_percent_of_volume": {"a": 0.22, "b": 0.5, "c": 0.27}}, "structure": {"cell": {"a": 5.429, "b": 33.075, "c": 5.439}, "sites": [["La", "8c", 0, 0.0651, 0], ["Bi", "8c", 0, 0.2115, 0.0832], ["Ti", "4a", 0, 0, 0.4989], ["Ti", "8c", 0, 0.1274, 0.5019], ["O", "8b", 0.25, 0.25, 0.2968], ["O", "8c", 0, 0.0583, 0.4973], ["O", "8c", 0, 0.181, 0.4877], ["O", "8d", 0.2509, 0, 0.7464], ["O", "16e", 0.2497, 0.115, 0.2479]], "relaxed_in": "r²SCAN", "starting_structure": "a calculated one from the Alexandria database"}, "ground_state": {"method": "r²SCAN", "program": "dft", "energy_above_hull_meV_per_atom": 0, "magnetic_order": "none"}, "notes_on_the_results": {"notes": ["The line at 463 cm⁻¹ moves too unevenly on the two sides to have a single slope. Squeezing and stretching give Grüneisen parameters of 0.02 and 0.35. Any other figure for such a line is the mean of the two sides', and counts as no value.", "Its harmonic spectrum, by frozen waves, has a mode of 194i cm⁻¹ at the zone-boundary point q = (1, 0, 0), so the crystal may distort at 0 K, and all of this is for the undistorted structure.", "The remaining notes are on the crystal's structure and ground state.", "Without spin–orbit coupling, a wide gap in r²SCAN of an oxide of Bi is typically within about 10% of the measured edge of absorption."]}, "run_times": {"this_property": ["r²SCAN relaxation in a fixed cell, 6 runs (19 atoms, 200 k-points): from 19 s (1 step) to 73 s (7 steps) on 16 vCPUs (AMD EPYC), summing to 5.0 min.", "r²SCAN DFPT Γ-point phonons with their ground state, 3 runs (19 atoms, 60 k-points): 76 s to 1.7 min each on 16 vCPUs (Intel Xeon), summing to 4.4 min.", "Together these used 2.5 vCPU-hours."]}}